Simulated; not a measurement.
{"property": "segregation of a dopant, solute or vacancy to a planar fault", "host": "Cu", "host_structure": "fcc", "fault": "extrinsic stacking fault on (1 1 1)", "guest": "V on a site of Cu", "series": ["Guests on sites of Cu at the extrinsic stacking fault on (1 1 1) in fcc Cu"], "definition": "A segregation energy is that of the cell with the guest at a site, less that with it at the reference, 12.4 Å from the fault's middle. A negative one means that the fault binds the guest.", "method": "r²SCAN, with plane waves and PAW, in a fixed periodic cell of 156 sites, in which the faults lie 27 Å apart and the guest 8.8 Å from its images. The learned potential PET-MAD, which knows no charge, relaxed 15 starts, with the guest or its neighbours pushed off each site. r²SCAN relaxed every atom, from each ideal site, keeping each start's symmetry. The plane waves faded out smoothly about a cutoff of 450 eV, with Gaussian smearing of 0.2 eV, and energies are taken to zero width. It was relaxed on 4×4×1 k-points, and its energy is on 7×7×2. The DFT code's search for lower electronic states ran on each final structure, on the coarser mesh, and included magnetic ones. PBEsol and RPBE repeated the main sites as single points on r²SCAN's structures, at 360 and 360 eV. The structures were scaled by 0.997 for PBEsol and 1.027 for RPBE, which brings the pure host to that functional's own volume. There is no spin–orbit coupling, and no vibration or temperature. Neighbours are listed out to 3.08 Å, or to 1.22 times the nearest one's distance if that is more.", "known_errors": "No segregation energy has been checked directly. The changes that they imply in an intrinsic fault's energy missed their check against four measured alloys of Cu and Ag, with 5 to 10% of solute: all fell, as measured, but the median error was 75% (8 mJ/m²), and the three of Cu fell too far. Wider or longer cells, or denser k-meshes, moved the energies of ten substitutional solutes in nonmagnetic elemental metals by 0.005 eV (5%) on average, and at most by 0.02. Larger cells weren't tried in compounds. A search with three times the starts and no symmetry changed one of 13 cases drawn at random, none of them an interstitial, by over 0.01 eV. That was Ni in TiN, by 0.06, which can leave its site in several directions. A metal's expansion is an estimate, corrected by the finer mesh's stress and a guessed stiffness, and can differ by 0.05 Å from its relaxed structure's.", "segregation_energy_on_the_site_nearest_the_fault's_middle_eV": {"r2SCAN": -0.002, "PBEsol": 0.0, "RPBE": 0.002}, "agreement": "Every method is within 0.01 of zero.", "lowest_site_near_the_fault": {"height_ang": -4.14, "segregation_energy_eV": {"r2SCAN": -0.006, "PBEsol": -0.006, "RPBE": -0.003}}, "sites": [{"height_ang": 0.0, "segregation_energy_eV": {"r2SCAN": -0.002, "PBEsol": 0.0, "RPBE": 0.002}, "r2SCAN": {"without_the_guest": {"stacking": "cubic", "neighbours_ang": "12 Cu at 2.529", "bader_charge_e": 0.0}, "neighbours_ang": "6 Cu at 2.556, 6 Cu at 2.567", "move_off_the_site_ang": 0.0, "bader_charge_e": 1.02, "moment_muB": 2.0, "segregation_on_the_coarser_mesh_eV": 0.0}}, {"height_ang": -2.07, "segregation_energy_eV": {"r2SCAN": 0.022, "PBEsol": 0.027, "RPBE": 0.018}, "r2SCAN": {"without_the_guest": {"stacking": "hexagonal", "neighbours_ang": "12 Cu at 2.530", "bader_charge_e": 0.0}, "neighbours_ang": "6 Cu at 2.558, 6 Cu at 2.571", "move_off_the_site_ang": 0.0, "bader_charge_e": 1.01, "moment_muB": 2.07, "segregation_on_the_coarser_mesh_eV": 0.027}}, {"height_ang": -4.14, "segregation_energy_eV": {"r2SCAN": -0.006, "PBEsol": -0.006, "RPBE": -0.003}, "r2SCAN": {"without_the_guest": {"stacking": "cubic", "neighbours_ang": "9 Cu at 2.528, 3 Cu at 2.532", "bader_charge_e": 0.0}, "neighbours_ang": "6 Cu at 2.557, 6 Cu at 2.566", "move_off_the_site_ang": 0.0, "bader_charge_e": 1.02, "moment_muB": 2.0, "segregation_on_the_coarser_mesh_eV": -0.002}}, {"height_ang": -10.33, "segregation_energy_eV": {"r2SCAN": -0.001}, "r2SCAN": {"without_the_guest": {"stacking": "cubic", "neighbours_ang": "12 Cu at 2.528", "bader_charge_e": 0.0}, "neighbours_ang": "6 Cu at 2.557, 6 Cu at 2.564", "move_off_the_site_ang": 0.0, "bader_charge_e": 1.02, "moment_muB": 2.0, "segregation_on_the_coarser_mesh_eV": -0.004}}, {"height_ang": -12.39, "role": "the reference", "stands_at_eV": 0.0, "r2SCAN": {"without_the_guest": {"stacking": "cubic", "neighbours_ang": "12 Cu at 2.528", "bader_charge_e": 0.0}, "neighbours_ang": "6 Cu at 2.556, 6 Cu at 2.564", "move_off_the_site_ang": 0.0, "bader_charge_e": 1.02, "moment_muB": 2.0}}], "change_in_the_fault's_energy_for_each_percent_of_those_sites_mJ_per_m2": {"about": "It's an estimate for dilute guests spread at random, with no segregation. One part sums the energies on the 5 atomic planes of Cu nearest the fault, and is uncertain by about 0.7, from the reference alone. The other is from the fault's own stress, as each per cent changes the lattice by +0.113%, taken as alike along all axes.", "r2SCAN": 1.3, "its_parts": {"from_the_sites": 0.9, "from_the_lattice": 0.4}}, "relaxation_volume_at_the_reference_from_the_cell's_pressure_r2SCAN_ang3": 3.9, "clean_fault_r2SCAN": {"energy_mJ_per_m2": 52.7, "expansion_along_the_normal_ang": 0.01, "volume_for_each_site_ang3": 11.43}, "perfect_crystal_r2SCAN": {"space_group": "Fm-3m (225)", "unstrained_cell_to_which_the_indices_refer": {"a_ang": 3.576, "b_ang": 3.576, "c_ang": 3.576, "alpha": 90.0, "beta": 90.0, "gamma": 90.0}, "bulk_modulus_at_fixed_shape_and_sites_GPa": 162}, "structures_r2SCAN": {"about": "The atoms are those nearest the guest, in Å from it, with z along the fault's normal.", "cell_ang": [[7.585, -4.379, 0.0], [0.0, 8.759, 0.0], [0.0, 0.0, 26.848]], "at_a_height_of_0.0_ang": ["V 0.000 0.000 0.000", "Cu 1.278 2.214 0.000", "Cu 2.556 0.000 0.000", "Cu -1.278 -2.214 0.000", "Cu 1.278 -2.214 0.000", "Cu -2.556 0.000 0.000", "Cu -1.278 2.214 0.000", "Cu -1.281 -0.740 -2.098", "Cu 0.000 1.480 -2.098", "Cu -1.281 0.740 2.098", "Cu 1.281 -0.740 -2.098", "Cu 0.000 -1.480 2.098", "Cu 1.281 0.740 2.098", "Cu -2.519 -1.454 2.070", "Cu 2.519 1.454 -2.070", "Cu 2.519 -1.454 2.070", "Cu 0.000 -2.909 -2.070", "Cu 0.000 2.909 2.070", "Cu -2.519 1.454 -2.070", "Cu 0.000 0.000 -4.149", "Cu 0.000 0.000 4.149", "Cu 3.793 2.190 0.000", "Cu 0.000 4.379 0.000", "Cu 3.793 -2.190 0.000", "Cu -1.264 3.658 -2.073", "Cu -2.536 2.923 2.073", "Cu 2.536 -2.923 -2.073", "Cu 1.264 -3.658 2.073"], "at_the_reference": ["V 0.000 0.000 0.000", "Cu 1.278 2.214 0.000", "Cu 2.556 0.000 0.000", "Cu -1.278 -2.214 0.000", "Cu 1.278 -2.214 0.000", "Cu -2.556 0.000 0.000", "Cu -1.278 2.214 0.000", "Cu 1.279 0.739 -2.096", "Cu -1.279 -0.739 2.096", "Cu 1.279 -0.739 2.096", "Cu 0.000 -1.477 -2.096", "Cu 0.000 1.477 2.096", "Cu -1.279 0.739 -2.096", "Cu 2.519 1.454 2.064", "Cu -2.519 -1.454 -2.065", "Cu 0.000 -2.909 2.064", "Cu 2.519 -1.454 -2.065", "Cu -2.519 1.454 2.064", "Cu 0.000 2.909 -2.065", "Cu 3.792 2.190 0.000", "Cu 0.000 -4.379 0.000", "Cu -3.792 2.190 0.000", "Cu 2.538 -2.923 2.071", "Cu -1.263 3.659 2.071", "Cu 1.263 -3.659 -2.072", "Cu -2.538 2.923 -2.072", "Cu 1.264 0.730 4.144", "Cu 0.000 -1.460 4.144", "Cu -1.264 0.730 4.144", "Cu -1.264 -0.730 -4.145"]}, "run_times": ["r²SCAN relaxation of the perfect crystal, in the DFT code (1 atoms): 12 s on 8 vCPUs (AMD EPYC).", "r²SCAN relaxation of a fault, with single points of it and of the perfect crystal, in the DFT code (13 atoms): 270 s on 16 vCPUs (AMD EPYC).", "a search of a guest's sites and forms on the learned potential PET-MAD (156 atoms): 62 s on 16 vCPUs (AMD EPYC).", "r²SCAN runs of the wide cell without a guest, in the DFT code, 2 runs (156 atoms): 98 to 492 s each on 16 vCPUs (Intel Xeon, Intel Xeon 6975P-C).", "r²SCAN relaxation and single point of a guest at one site, in the DFT code, 5 runs (156 atoms): 976 to 3,253 s each on 16 vCPUs (AMD EPYC, Intel Xeon 6975P-C, Intel Xeon Platinum 8259CL).", "PBEsol search for the perfect crystal's volume, in the DFT code (1 atoms): 4 s on 8 vCPUs (AMD EPYC).", "PBEsol single points on r²SCAN's structures, in the DFT code, 4 runs (156 atoms): 759 to 2,382 s each on 16 vCPUs (AMD EPYC 9755, Intel Xeon).", "RPBE search for the perfect crystal's volume, in the DFT code (1 atoms): 6 s on 8 vCPUs (AMD EPYC).", "RPBE single points on r²SCAN's structures, in the DFT code, 4 runs (156 atoms): 711 to 1,706 s each on 16 vCPUs (AMD EPYC, Intel Xeon, Intel Xeon 6975P-C)."]}